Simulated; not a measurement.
{"formula": "Ti3GeC2", "space_group": "P6_3/mmc", "property": "the elastic constants, and the bulk, shear and Young's moduli, in a hybrid", "method": {"name": "small strains in a hybrid, starting from the crystal as relaxed in r²SCANh", "program": "dft", "run_in": "r²SCANh", "in_general": "The crystal is strained slightly along each independent direction, in the hybrid that relaxed it and its own magnetic order. Each cell's atoms are relaxed on a coarse k-mesh, and r²SCAN's change of stress on a fine one corrects for that, except in a magnetic or correlated insulator, or where a strain nearly closes r²SCAN's gap. The moduli are Hill's means at 0 K. The DFT code relaxes the crystal and each strained cell's atoms, and gives the stresses. Our own scripts combine them and fit the constants.", "caveats": ["Those differ slightly, which adds to the error of any difference between the runs, and can by itself fail a check."]}, "caution": "Some of these results are doubtful; see the notes after them.", "structure": {"cell": {"a": 3.082, "c": 17.761}, "sites": [["Ti", "2a", 0, 0, 0], ["Ti", "4f", "1/3", "2/3", 0.1328], ["Ge", "2b", 0, 0, 0.25], ["C", "4f", "1/3", "2/3", 0.572]], "relaxed_in": "r²SCANh", "starting_structure": "a calculated one from the Materials Project"}, "values": {"bulk_modulus_in_GPa": 193, "shear_modulus_in_GPa": 145, "Young's_modulus_in_GPa": 348}, "notes_on_the_results": {"notes": ["The DFT code strained the relaxed crystal in r²SCANh. Its largest moment is 0.05 μB. Its stresses are corrected for a coarse k-mesh by runs of r²SCAN. r²SCAN has next to no gap there, so that correction is rough. With unscreened exchange a metal's shear constants may be further off.", "Elastic constants in GPa (atoms relaxed under strains of about 2%, x along a and y in the plane of a and b): C₁₁ = 393, C₁₂ = 101, C₁₃ = 97.6, C₃₃ = 358, C₄₄ = 149.", "A polycrystal, by Hill's mean: bulk modulus 193 GPa, shear modulus 145 GPa, Young's modulus 348 GPa, Poisson's ratio 0.20.", "With 98 k-points on the coarse mesh in place of 36, the bulk and shear moduli are 193 and 144 GPa, and single strains' stiffnesses move by up to 3%.", "Held at the hybrid's lattice and not its own, and with its atoms relaxed, r²SCAN gives a bulk modulus of 194 GPa and a shear modulus of 141 GPa."], "on_the_method": {"caveats": ["The DFT code strained the relaxed crystal in r²SCANh. Its largest moment is 0.05 μB. Its stresses are corrected for a coarse k-mesh by runs of r²SCAN.", "r²SCAN has next to no gap there, so that correction is rough. With unscreened exchange a metal's shear constants may be further off.", "With 98 k-points on the coarse mesh in place of 36, the bulk and shear moduli are 193 and 144 GPa, and single strains' stiffnesses move by up to 3%."]}}, "run_times": {"this_calculation": ["r²SCAN relaxation in a fixed cell for the elastic constants, 10 runs (12 atoms, 1,444 k-points, spin-polarised): from 48 s to 5.0 min (both of those: 5 steps) on 16 vCPUs, summing to 24 min.", "r²SCANh relaxation in a fixed cell for the elastic constants, 10 runs (12 atoms, 36 k-points, spin-polarised): from 70 s (5 steps) to 7.5 min (6 steps) on 16 vCPUs, summing to 29 min.", "r²SCAN single point for the elastic constants, 9 runs (12 atoms): from 5 s (36 k-points) to 9 s (98 k-points) on 4 vCPUs (Intel Xeon), summing to 62 s.", "r²SCAN single point for the elastic constants, 3 runs (12 atoms, 1,444 k-points): 26 to 27 s each on 4 vCPUs (Intel Xeon), summing to 79 s.", "r²SCAN single point for the elastic constants, 2 runs (12 atoms, 1,444 k-points): 12 to 15 s each on 16 vCPUs (AMD EPYC).", "r²SCANh single point for the elastic constants, 4 runs (12 atoms, 98 k-points): 33 s to 2.8 min each on 16 vCPUs, summing to 4.9 min.", "Together these used 16 vCPU-hours."]}}